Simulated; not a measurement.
{"formula": "La3Ni3Bi4", "space_group": "I-43d", "property": "relaxed structure and formation energy", "method": {"name": "r²SCAN", "program": "our DFT code", "known_error": "On compounds other than oxides and halides in our tests, it missed measured formation enthalpies by 0.06 eV per atom and volumes by 1.6% on average. Its competing phases and elements may have used any of our builds. Put on one zero, their energies agreed within 0.13 meV per atom in nine of ten, but about one magnetic run in fifty ended in another state."}, "notes": ["A learned potential took the relaxation's first steps, and DFT finished it. No distortion of lower symmetry was looked for, except any that an order of spins or orbitals brings, so the crystal may be unstable against one.", "The hull is built from a list of measured and predicted phases of these elements, in the same method. Most of those were relaxed by a learned potential and then loosely by DFT, which in a few left the potential's cell as it was.", "In our tests the cohesive energies of 22 transition metals missed by 0.4 eV per atom on average, and a compound carries its elements' errors in proportion.", "Without spin–orbit coupling, which lowers free atoms of Tl, Pb, Bi and Po, the cohesive energy is too high.", "The states at the Fermi level are averaged over about 0.1 eV.", "The formation energy is relative to double hcp La, ferromagnetic fcc Ni and rhombohedral Bi.", "Our list of phases has no other structure of this formula, so none was compared.", "The relaxed crystal is itself among the listed phases, one from the Materials Project."], "structure": {"cell": {"a": 9.957}, "sites": [["La", "12a", 0.375, 0, 0.25], ["Ni", "12b", 0.875, 0, 0.25], ["Bi", "16c", 0.0752, 0.0752, 0.0752]], "relaxed_in": "r²SCAN", "before_relaxation": {"source": "a calculated one from the Materials Project", "space_group": "I-43d", "cell": {"a": 9.954}, "sites": [["La", "12a", 0.375, 0, 0.25], ["Ni", "12b", 0.875, 0, 0.25], ["Bi", "16c", 0.0752, 0.0752, 0.0752]]}}, "values": {"formation_energy_eV_per_atom": -0.705, "energy_above_hull_meV_per_atom": 83, "cohesive_energy_eV_per_atom": 4.19, "band_gap_eV": 0.0, "states_at_fermi_level_per_eV_per_atom": 0.94, "unenhanced_sommerfeld_coefficient_mJ_per_K2_per_mol_of_atoms": 2.21, "density_g_per_cm3": 9.61, "volume_Å3_per_atom": 24.68, "magnetic_order": "none", "formation_energy_with_spin_orbit_eV_per_atom": -0.691, "band_gap_with_spin_orbit_eV": 0.0, "states_at_fermi_level_with_spin_orbit_per_eV_per_atom": 1.0, "dimensions_of_bonding": 3, "is_polar": false, "nearest_neighbours_Å": {"Ni–Bi": 2.75, "La–Ni": 3.05}, "neighbours": {"La": "4 Ni at 3.05 Å and 8 Bi (4 at 3.36 and 4 at 3.54 Å)", "Ni": "4 Bi at 2.75 Å and 4 La at 3.05 Å", "Bi": "3 Ni at 2.75 Å and 6 La (3 at 3.36 and 3 at 3.54 Å)"}, "shortest_distances_of_other_pairs_Å": {"Bi–Bi": 3.79}, "lowest_mixture_of_other_formulas": [{"formula": "LaBi", "space_group": "Fm-3m", "share_of_atoms": 0.6, "formation_energy_eV_per_atom": -1.312, "structure_is_from": "the Materials Project"}, {"formula": "Ni", "share_of_atoms": 0.3}, {"formula": "Bi", "share_of_atoms": 0.1}], "energy_above_that_mixture_meV_per_atom": 83}, "notes_on_the_results": {"notes": ["The values with spin–orbit coupling rest on a further run, with no atom moved. All the others leave it out. In our tests on six compounds, our DFT code and VASP differed by 0.01 eV per atom on average in the coupling's effect on the formation energy. The coupling's change in the states at the Fermi level is only rough, above all near a band's edge, since its tetrahedra aren't corrected for the bands' curvature.", "No lower state came from starting with parallel or opposed spins."]}, "run_times": {"relaxation_and_ground_state": ["The learned potential PET-OMat, first guess at the structure, which DFT may not use (20 atoms): 10 s on 4 vCPUs (AMD EPYC).", "Our DFT code, r²SCAN single point, 14 runs: from 18 s (20 atoms, 4×4×4 k-mesh, light settings) to 2.3 min (20 atoms, 4×4×4 k-mesh, spin-polarised, light settings) on 4 vCPUs, summing to 13 min.", "Our DFT code, r²SCAN single point (40 atoms, 32 k-points, spin-polarised, light settings): 66 s on 16 vCPUs (AMD EPYC).", "Our DFT code, r²SCAN relaxation (20 atoms, 5×5×5 k-mesh, 4 steps): 29 s on 4 vCPUs (AMD EPYC 9R45).", "Our DFT code, r²SCAN single point with band energies, 2 runs (20 atoms, 5×5×5 k-mesh, bands at 29 k-points): 72 s to 4.9 min each on 4 vCPUs (AMD EPYC).", "Our DFT code, r²SCAN single point with density of states (20 atoms, 32 k-points, 256-point k-mesh for the density of states): 31 s on 4 vCPUs (Intel Xeon 6975P-C).", "Our DFT code, r²SCAN+SOC single point with density of states (20 atoms, 32 k-points, 256-point k-mesh for the density of states): 2.2 min on 4 vCPUs (Intel Xeon 6975P-C).", "Together these used 1.8 vCPU-hours."]}}